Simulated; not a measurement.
{"formula": "MnIn2HfO6", "space_group": "R3", "property": "magnetic ground state among collinear orders", "method": {"name": "r²SCAN+U (U = 1.7 eV on Mn)", "program": "dft", "known_error": "On oxides and halides with a U in our tests, it told rightly whether a magnet has a net moment or is an antiferromagnet in 158 of 184, missed measured ordered moments by 0.3 μB on average, and gave an order to 10 of 11 that really have none. Its competing phases and elements may have used any of our builds. Put on one zero, their energies agreed within 0.13 meV per atom in nine of ten, but about one magnetic run in fifty ended in another state."}, "notes": ["The moments are spins alone, and a site's is that within a sphere whose radius is about 0.4 of its atom's shortest bond.", "The values with spin–orbit coupling rest on a further run, with no atom moved and the spins started along c. All the others leave it out.", "In our tests on oxides of divalent Mn or Ni, the gap in r²SCAN with a U was mostly too narrow, by up to 1.8 eV."], "caution": "Some of these results are doubtful; see the notes after them.", "structure": {"cell": {"a": 5.455, "c": 14.554}, "sites": [["Mn", "3a", 0, 0, 0], ["In", "3a", 0, 0, 0.2176], ["In", "3a", 0, 0, 0.718], ["Hf", "3a", 0, 0, 0.5068], ["O", "9b", 0.0003, 0.71, 0.6082], ["O", "9b", 0.0183, 0.3653, 0.7789]], "relaxed_in": "r²SCAN+U (U = 1.7 eV on Mn)", "starting_structure": "a calculated one from the Alexandria database"}, "values": {"magnetic_order": "antiferromagnetic", "kind_of_order_is_decided_in_this_method": true, "net_moment_μB_per_formula_unit": 0.0, "site_moments_μB": {"Mn": [4.21, -4.21]}, "with_spin_orbit": {"sizes_of_spin_moments_μB": {"Mn": 4.21}}, "without_it_on_the_same_k_points": {"sizes_of_spin_moments_μB": {"Mn": 4.21}}, "list_of_orders": [{"order": "the ground state's order (spins opposed in none of the Mn–Mn pairs at 5.45 Å and all at 5.78 Å)", "energy_meV_per_magnetic_atom": -0.8}, {"order": "spins opposed in 2/3 of the Mn–Mn pairs at 5.45 Å and 2/3 at 5.78 Å", "energy_meV_per_magnetic_atom": -0.1}, {"order": "spins opposed in 2/3 of the Mn–Mn pairs at 5.45 Å and 1/3 at 5.78 Å", "energy_meV_per_magnetic_atom": -0.1}, {"order": "parallel spins", "energy_meV_per_magnetic_atom": 0}]}, "ground_state": {"method": "r²SCAN+U", "program": "dft", "energy_above_hull_meV_per_atom": 57}, "notes_on_the_results": {"notes": ["By their coarse meshes of k-points, the list's energies can be several meV off.", "The lowest orders that were compared lie within 1 meV per magnetic atom of each other, so in this method the crystal would order only below about 10 K, if at all, unless other pairs of spins couple more strongly.", "Spins are parallel out to 5.45 Å, and opposed in all of the Mn–Mn pairs at 5.78 Å and in all at 7.95 Å. The spins form alternating (001) layers, 4.9 Å apart.", "This is the lowest state found from four collinear starts. The list's distances and energies, per Mn, are from rougher runs with fewer k-points, on the structure relaxed from parallel spins. With the full k-points, and relaxed only where that promised a gain, this state lies 0.8 meV per Mn below parallel spins. Relaxing this order promised next to no gain, so its structure is the one to which the parallel start relaxed."]}}